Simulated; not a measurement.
{"formula": "BaHI3O9", "space_group": "P2_1/c", "property": "relaxed structure and formation energy", "method": {"name": "r²SCAN", "program": "our DFT code", "known_error": "On oxides and halides in our tests, it missed measured formation enthalpies by 0.07 eV per atom and volumes by 1% on average. Its competing phases and elements may have used any of our builds. Put on one zero, their energies agreed within 0.13 meV per atom in nine of ten, but about one magnetic run in fifty ended in another state."}, "notes": ["A learned potential took the relaxation's first steps, and DFT finished it. No distortion of lower symmetry was looked for, except any that an order of spins or orbitals brings, so the crystal may be unstable against one.", "The values with spin–orbit coupling rest on a further run, with no atom moved. All the others leave it out. In our tests on six compounds, our DFT code and VASP differed by 0.01 eV per atom on average in the coupling's effect on the formation energy.", "The hull is built from a list of measured and predicted phases of these elements, in the same method. Most of those were relaxed by a learned potential and then loosely by DFT, which in a few left the potential's cell as it was.", "A label such as I1 counts that element's sites, in the structure's order.", "The formation energy is relative to bcc Ba, H₂ molecules, solid I₂ and O₂ molecules.", "Our list of phases has no other structure of this formula, so none was compared.", "The gap in r²SCAN is typically 20 to 30% too narrow, by our tests.", "With spin–orbit coupling a gap in r²SCAN is usually too narrow, so it needn't be nearer the real one than the gap without."], "caution": "Some of these results are doubtful; see the notes after them.", "values": {"formation_energy_eV_per_atom": -0.901, "energy_above_hull_meV_per_atom": 0, "cohesive_energy_eV_per_atom": 3.31, "band_gap_eV": 3.88, "gap_is_direct": false, "least_direct_gap_eV": 3.93, "density_g_per_cm3": 5.08, "volume_Å3_per_atom": 15.47, "magnetic_order": "none", "formation_energy_with_spin_orbit_eV_per_atom": -0.888, "band_gap_with_spin_orbit_eV": 3.77, "least_direct_gap_with_spin_orbit_eV": 3.83, "dimensions_of_bonding": 3, "is_polar": false, "nearest_neighbours_Å": {"H–O": 0.98, "I–O": 1.8, "Ba–O": 2.7}, "neighbours": {"Ba": "11 O at 2.70 to 3.27 Å", "H": "1 O at 0.98 Å, facing 1 O at 2.03 Å (O–H···O 129°)", "I1 and I2": "3 O at 1.80 to 1.84 Å [IO₃ trigonal pyramid]", "I3": "4 O (2 at 1.80, 1 at 1.94 and 1 at 2.44 Å) [IO₃ trigonal pyramid]", "O1, O8 and O9": "1 I at 1.80 to 1.83 Å and 1 Ba at 2.70 to 2.88 Å", "O2 and O5": "1 I at 1.80 to 1.81 Å and 2 Ba at 2.75 to 3.07 Å", "O3": "2 I at 1.84 and 2.44 Å (134° apart) and 1 Ba at 2.85 Å", "O4": "1 I at 1.81 Å and 2 Ba at 2.86 and 3.27 Å", "O6": "1 H at 0.98 Å and 1 I at 1.94 Å", "O7": "1 I at 1.80 Å and 1 Ba at 3.26 Å"}, "lowest_mixture_of_other_formulas": [{"formula": "Ba(IO3)2", "space_group": "C2/c", "share_of_atoms": 0.643, "formation_energy_eV_per_atom": -1.139, "structure_is_from": "the Materials Project"}, {"formula": "HI3O8", "space_group": "P2_1/c", "share_of_atoms": 0.286, "formation_energy_eV_per_atom": -0.328, "structure_is_from": "the Materials Project"}, {"formula": "H2O", "space_group": "Cmc2_1", "share_of_atoms": 0.071, "formation_energy_eV_per_atom": -1.045, "structure_is_from": "the Materials Project"}], "energy_above_that_mixture_meV_per_atom": 0}, "measured": ["Measured at an unlisted temperature: a = 7.777 Å, b = 8.000 Å, c = 13.790 Å and β = 92.80° (Ma et al., New Journal of Chemistry, 2022; COD 7061574). The relaxed volume is 1.1% larger. In the measured cell, the relaxed fractional coordinates put every atom but H within 0.05 Å of its measured place, and every H within 0.17 Å. A measured place of H is often rough, above all where it was found with X-rays, which hardly see H and put it too near the atom that it is bonded to.", "Measured: volume 15.30 Å³/atom (296 K, diffraction)."], "structure": {"cell": {"a": 7.793, "b": 8.038, "c": 13.849, "beta": 92.76}, "sites": [["Ba", "4e", 0.1513, 0.2041, 0.001], ["H", "4e", 0.2817, 0.6635, 0.6759], ["I", "4e", 0.0299, 0.5095, 0.2318], ["I", "4e", 0.3219, 0.6696, 0.9667], ["I", "4e", 0.4335, 0.2054, 0.2715], ["O", "4e", 0.0071, 0.1889, 0.6701], ["O", "4e", 0.0527, 0.5469, 0.6526], ["O", "4e", 0.1623, 0.1031, 0.3287], ["O", "4e", 0.1804, 0.5526, 0.0415], ["O", "4e", 0.2329, 0.6277, 0.4874], ["O", "4e", 0.3375, 0.7019, 0.7367], ["O", "4e", 0.3378, 0.1005, 0.8045], ["O", "4e", 0.4031, 0.2152, 0.1421], ["O", "4e", 0.485, 0.1758, 0.4524]], "relaxed_in": "r²SCAN", "before_relaxation": {"source": "a measured one from the Crystallography Open Database", "space_group": "P2_1/c", "cell": {"a": 7.777, "b": 8, "c": 13.79, "beta": 92.8}, "sites": [["Ba", "4e", 0.1525, 0.2036, 0.001], ["H", "4e", 0.284, 0.674, 0.686], ["I", "4e", 0.0281, 0.5105, 0.2309], ["I", "4e", 0.3211, 0.6705, 0.9675], ["I", "4e", 0.4371, 0.2082, 0.2706], ["O", "4e", 0.0068, 0.1882, 0.6696], ["O", "4e", 0.054, 0.5446, 0.6529], ["O", "4e", 0.1627, 0.1046, 0.33], ["O", "4e", 0.1804, 0.5554, 0.042], ["O", "4e", 0.231, 0.6283, 0.4874], ["O", "4e", 0.336, 0.7056, 0.7365], ["O", "4e", 0.3428, 0.0977, 0.8032], ["O", "4e", 0.4041, 0.2163, 0.142], ["O", "4e", 0.4865, 0.1755, 0.4521]]}}, "notes_on_the_results": {"notes": ["Through its 11 O, Ba shares a face with 1 Ba, edges with 1 Ba and 2 I, and corners with 8 I. Through its 3 O, I1 shares corners with 4 Ba and 1 I (I–O–I 134°). Through its 3 O, I2 shares an edge with 1 Ba, and corners with 3 Ba. Through its 4 O, I3 shares an edge with 1 Ba, and corners with 1 Ba and 1 I (I–O–I 134°).", "The relaxed crystal is itself among the listed phases, and the Materials Project or the COD lists a sample in its space group.", "No moments survive from a start with parallel spins.", "The band gap is indirect, from the zone-boundary point k = (0.5, 0, 0) to a point near k = (0.16, 0, 0.11). At their nearest, the two edges' k-points lie 0.28 Å⁻¹ apart. The least direct gap lies at a point near k = (0.22, 0, 0.11). Here k is in the reciprocal axes of the conventional cell.", "Its band edges weren't searched for again with spin–orbit coupling, so its gap with that may be too wide."]}, "run_times": {"relaxation_and_ground_state": ["The learned potential PET-MAD, first guess at the structure, which DFT may not use (56 atoms): 17 s on 4 vCPUs (Intel Xeon).", "Our DFT code, r²SCAN single point, 2 runs (56 atoms): 20 s (12 k-points, spin-polarised) and 24 s (48 k-points) on 16 vCPUs (AMD EPYC).", "Our DFT code, r²SCAN single point (56 atoms, 8 k-points): 27 s on 4 vCPUs (AMD EPYC).", "Our DFT code, r²SCAN relaxation (56 atoms, 12 k-points, 10 steps): 38 s on 16 vCPUs (AMD EPYC).", "Our DFT code, r²SCAN single point with band energies, 3 runs (56 atoms, 12 k-points): from 16 s (bands at 14 k-points) to 56 s (bands at 80 k-points) on 16 vCPUs (AMD EPYC), summing to 1.7 min.", "Our DFT code, r²SCAN+SOC single point with band energies (56 atoms, 8 k-points, bands at 14 k-points): 58 s on 16 vCPUs (AMD EPYC).", "Together these used 68 vCPU-minutes."]}}